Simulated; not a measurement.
{"formula": "ZnAl4O7", "space_group": "C2/c", "property": "Seebeck coefficient against doping and temperature", "of": {"carriers": "electrons"}, "method": {"name": "Boltzmann equation at a constant relaxation time, on HSE06's bands with spin–orbit coupling, as our own script fitted them to its levels and r²SCAN's", "program": "The DFT code and BoltzTraP2 26.3.1", "known_error": "In our only tests with gaps over 1 eV in r²SCAN, on three oxides and TiCoSb, whose gaps reach 2.2 eV, it fell short of all 14 measured coefficients, typically by a third."}, "notes": ["BoltzTraP2 interpolated the bands from 118 k-points that symmetry leaves distinct, and misses further points near the edges by about 4 meV.", "Each mass is that of one parabolic band with as many electrons and the same conductivity or Seebeck coefficient.", "The values without an axis are for grains of all orientations side by side. In so low a symmetry the axes are the conductivity's principal ones, which are found anew at each doping and temperature.", "While one sign of carrier conducts, the coefficient depends on how the relaxation time changes with energy, and not on its length. The second set of values has scattering in proportion to the density of states, which in doped crystals missed measurements by more, nearly always falling short, and sometimes had the wrong sign.", "The highest power factor is sought among the dopings of 10¹⁷ to 10²¹ per cm³ that give the coefficient the carriers' own sign, and leave the Fermi level within 0.5 eV of the gap.", "Doping only moves the Fermi level in the static crystal's bands, which is crude at 10²¹ per cm³. Phonon drag and polarons are left out, and whether the crystal can be so doped or so heated isn't calculated.", "The remaining notes are on the crystal's structure and ground state.", "The gap in r²SCAN is typically 20 to 30% too narrow, by our tests."], "caution": "Some of these results are doubtful; see the notes after them.", "structure": {"cell": {"a": 12.597, "b": 8.923, "c": 5.134, "beta": 109.3}, "sites": [["Zn", "4e", 0, 0.18, 0.25], ["Al", "8f", 0.1127, 0.4368, 0.6646], ["Al", "8f", 0.1564, 0.087, 0.8236], ["O", "4e", 0, 0.4706, 0.25], ["O", "8f", 0.108, 0.2434, 0.61], ["O", "8f", 0.1091, 0.0705, 0.1068], ["O", "8f", 0.1957, 0.4419, 0.0324]], "relaxed_in": "r²SCAN", "starting_structure": "a guess, made by putting other elements into another crystal's structure, and relaxing or resizing it with learned potentials"}, "values": {"net_doping_per_cm3": [1e+18, 1e+19, 1e+20, 1e+21], "seebeck_coefficient_microvolt_per_K": {"300 K": [-380, -191, -57, null], "600 K": [-469, -274, -107, null], "900 K": [-522, -326, -147, null]}, "seebeck_coefficient_with_scattering_by_density_of_states_microvolt_per_K": {"300 K": [-331, -150, -36, null], "600 K": [-421, -229, -73, null], "900 K": [-473, -278, -106, null]}, "seebeck_coefficient_by_axis_microvolt_per_K": {"best conducting": {"300 K": [-379, -191, -57, null], "600 K": [-469, -274, -107, null], "900 K": [-522, -326, -146, null]}, "second": {"300 K": [-380, -191, -57, null], "600 K": [-469, -275, -108, null], "900 K": [-523, -327, -148, null]}, "third": {"300 K": [-380, -191, -57, null], "600 K": [-469, -274, -106, null], "900 K": [-522, -326, -146, null]}}, "conductivity_over_relaxation_time_1e18_per_ohm_m_s": {"300 K": [0.068, 0.67, 6.4, null], "600 K": [0.066, 0.66, 6.4, null], "900 K": [0.065, 0.64, 6.3, null]}, "conductivity_over_relaxation_time_by_axis_1e18_per_ohm_m_s": {"best conducting": {"300 K": [0.071, 0.7, 6.7, null], "600 K": [0.069, 0.69, 6.6, null], "900 K": [0.067, 0.67, 6.5, null]}, "second": {"300 K": [0.067, 0.67, 6.4, null], "600 K": [0.066, 0.65, 6.3, null], "900 K": [0.064, 0.64, 6.3, null]}, "third": {"300 K": [0.065, 0.65, 6.2, null], "600 K": [0.064, 0.64, 6.1, null], "900 K": [0.062, 0.62, 6.0, null]}}, "fermi_level_above_the_conduction_band_bottom_eV": {"300 K": [-0.05, 0.02, 0.18, null], "600 K": [-0.15, -0.02, 0.17, null], "900 K": [-0.28, -0.09, 0.15, null]}, "conductivity_mass_in_electron_masses": {"300 K": [0.42, 0.42, 0.44, null], "600 K": [0.43, 0.43, 0.44, null], "900 K": [0.44, 0.44, 0.45, null]}, "seebeck_mass_in_electron_masses": {"300 K": [0.41, 0.41, 0.42, null], "600 K": [0.41, 0.41, 0.42, null], "900 K": [0.42, 0.42, 0.42, null]}, "highest_power_factor_over_relaxation_time_1e10_W_per_m_K2_s": {"300 K": 2.7, "600 K": 7.4, "900 K": 14}, "doping_at_that_power_factor_per_cm3": {"300 K": 2e+19, "600 K": 7e+19, "900 K": 1e+20}, "seebeck_coefficient_at_that_power_factor_microvolt_per_K": {"300 K": -131, "600 K": -132, "900 K": -132}, "gap_of_these_bands_eV": 5.85}, "ground_state": {"method": "r²SCAN", "program": "dft", "energy_above_hull_meV_per_atom": 88, "magnetic_order": "none"}, "notes_on_the_results": {"notes": ["The bands are r²SCAN's, corrected by a fit to HSE06's own levels at 62 k-points. Near the edges the fit misses a point that is left out of it by about 20 meV, on average.", "The bands have a gap of 5.85 eV, against a gap of 4.69 eV in r²SCAN with spin–orbit coupling.", "Within 0.3 eV of their bottom, the conduction bands have minima at Γ (one valley). Near the valence band's top the fit misses one of HSE06's own levels by 53 meV.", "A null Seebeck coefficient at one doping is where the Fermi level would lie over 0.5 eV beyond the gap, which wasn't calculated."]}, "run_times": {"this_property": ["r²SCAN+SOC single point with band energies, 5 runs (24 atoms, 36 k-points): from 13 s (bands at 8 k-points) to 35 s (bands at 68 k-points) on 16 vCPUs (AMD EPYC), summing to 1.9 min.", "Gaussian-process model of a hybrid's correction to the bands, 5 runs: 1 to 2 s each on 4 vCPUs (AMD EPYC), summing to 9 s.", "HSE06+SOC single point with band energies, 4 runs (24 atoms, 18 k-points, light settings): from 89 s to 1.8 min (both of those: bands at 12 k-points) on 16 vCPUs (AMD EPYC), summing to 6.3 min.", "BoltzTraP2, band interpolation and Boltzmann transport (24 atoms, 14 bands, 118 irreducible k-points): 6 s on 4 vCPUs (AMD EPYC).", "BoltzTraP2, band interpolation and search for valleys (24 atoms, 14 bands, 118 irreducible k-points): 3 s on 4 vCPUs (AMD EPYC).", "Together these used 2.2 vCPU-hours."]}}